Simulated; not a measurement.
{"formula": "Ca3Pd7Au2", "space_group": "R-3m", "property": "Mössbauer parameters", "of": {"nucleus": "197Au"}, "method": {"name": "r²SCAN", "program": "dft", "known_error": "Those of linear gold(I) were 11 to 38% too small, and those of square-planar gold(III) up to 1.9 mm/s off, most of all where the measured one is near zero."}, "notes": ["Spin–orbit coupling is left out, which can move the gradients at and beside Au. In our tests it moved some heavy elements' by next to nothing, and Bi's in Bi₂Se₃ by over half.", "The line was fitted to shifts from −1.47 to +2.45 mm/s, so one outside that range may be further off."], "values": {"sites": {"Au": {"isomer_shift_mm_per_s": null, "quadrupole_splitting_mm_per_s": -2.45, "Vzz_1e21_V_per_m2": -23.1, "asymmetry": 0, "Vzz_axis": "along c"}}}, "structure": {"cell": {"a": 5.407, "c": 26.756}, "sites": [["Ca", "3a", 0, 0, 0], ["Ca", "6c", 0, 0, 0.1402], ["Pd", "3b", 0, 0, 0.5], ["Pd", "18h", 0.1656, 0.8344, 0.248], ["Au", "6c", 0, 0, 0.3331]], "relaxed_in": "r²SCAN", "starting_structure": "a calculated one from the Alexandria database"}, "ground_state": {"method": "r²SCAN", "program": "dft", "energy_above_hull_meV_per_atom": 0, "magnetic_order": "none"}, "notes_on_the_results": {"notes": ["The parameters are for atoms at rest. Velocities are for the γ ray of 77.3 keV. The splitting has the sign of eQVzz, for the ground level's tabulated quadrupole moment Q of +547 mb (Stone, IAEA, INDC(NDS)-0833, 2021).", "At Au the isomer shift comes out as +2.87 mm/s.", "By Löwdin's projections in the DFT code, Au's d orbitals hold 9.72 electrons, and dxy + dx²−y² − (dxz + dyz)/2 − dz² is +0.04, with z along the axis of Vzz. These counts move charge from anions to cations, so they compare only between sites with like neighbours, and to about 0.03 electron. A positive imbalance makes Vzz more positive, but uneven p orbitals, which aren't counted, often outweigh it.", "The isomer shift is against a source in Pt, from the density at the nucleus by a straight line that is fitted to the measured shifts of 12 sites. It misses those by nearly a fifth of their range, so the shift isn't given as a value."]}, "run_times": {"this_property": ["r²SCAN single point with electric field gradients (12 atoms, 864 k-points): 2.3 min on 4 vCPUs (Intel Xeon).", "r²SCAN single point with electric field gradients on a coarser k-mesh as a check (12 atoms, 500 k-points): 71 s on 4 vCPUs (Intel Xeon).", "r²SCAN single point (12 atoms, 500 k-points): 20 s on 4 vCPUs (AMD EPYC).", "Together these used 15 vCPU-minutes."]}}